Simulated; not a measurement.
{"formula": "La2NiGe3", "space_group": "P6/mmm", "property": "optical response and colour of a metal", "method": {"name": "r²SCAN", "program": "dft", "known_error": "In our tests on 21 metals, its reflectance near 633 nm missed the measured one by 4 percentage points in the median, but by 19 to 28 in copper, TiN and AuAl₂, and in an earlier test by 38 in VN."}, "notes": ["The spectrum is that of independent particles, without local fields or spin–orbit coupling. The free electrons' damping isn't calculated, but taken as 0.1 eV. The transitions between bands are smeared by 0.1 eV, and their lifetimes, which would smooth peaks and dips, are left out.", "A reflectance is a flat surface's at normal incidence, and the colour is that of its mirror reflection in daylight. They and ε are means over polarisations. The film is free-standing and has that mean ε, and the sunlight is AM1.5G. The sphere is far smaller than the wavelength, and a value for a range is a mean over photon energy. The dip is the lowest clear local minimum from 390 to 750 nm, and its place is only rough.", "r²SCAN misplaces the f levels of La, so the transitions from or to them are unreliable.", "The lowest plasmon is taken as the first energy at which ε₁ rises through zero with an ε₂ under 2, or under 5 if that zero is sharp. The strongest peak of energy loss can lie far higher. Over 8 eV ε₁ often grazes zero, so the plasmon can be many eV wide, and another zero could have counted. Its energy hasn't been tested against measurement."], "structure": {"cell": {"a": 8.37, "c": 4.395}, "sites": [["La", "1a", 0, 0, 0], ["La", "3f", 0.5, 0, 0], ["Ni", "2d", "1/3", "2/3", 0.5], ["Ge", "6m", 0.1733, 0.3466, 0.5]], "relaxed_in": "r²SCAN", "starting_structure": "a guess, made by putting other elements into another crystal's structure, and relaxing or resizing it with learned potentials"}, "values": {"unscreened_plasma_energy_of_free_electrons_eV": 2.68, "least_unscreened_plasma_energy_over_polarisations_eV": 2.61, "polarisation_of_plasmon_and_onset": "none, as they are those of the mean ε", "lowest_plasmon_eV": 13.62, "interband_onset_eV": null, "reflectance_percent": {"450 nm": 43, "550 nm": 54, "633 nm": 49, "650 nm": 49}, "permittivity_at_633_nm": {"ε1": 5.8, "ε2": 20}, "dip_in_reflectance": {"wavelength_nm": 650, "reflectance_percent": 49}, "interband_ε2": {"0.5 eV": 25, "0.75 eV": 14, "1 eV": 18, "1.25 eV": 21, "1.5 eV": 31, "2 eV": 20, "3 eV": 12, "5 eV": 8.6}, "colour_CIELAB": {"L*": 76, "a*": -2, "b*": 8, "C*": 9}, "sunlight_absorbed_by_an_opaque_piece_percent": 50, "daylight_through_a_10_nm_film_percent": 25, "width_of_hyperbolic_range_eV": 0.0, "absorption_of_a_small_sphere_in_water_um2_per_um3": {"400 to 700 nm": 15, "700 to 1350 nm": 4.6}, "mean_interband_ε2_from_800_to_2500_nm": 20}, "ground_state": {"method": "r²SCAN", "program": "dft", "energy_above_hull_meV_per_atom": 0, "magnetic_order": "none"}, "notes_on_the_results": {"notes": ["The free electrons' plasma energy is 2.68 eV (2.6 across c and 2.8 along c). The mean ε₁ first rises through zero at 0.63 eV, but with an ε₂ of 19 that is too damped to count as a plasmon. The lowest zero that is sharp, or has little loss, is the plasmon at 13.62 eV.", "Up to 8 eV, the mean ε₂ of the transitions between bands has local peaks of 31 at 1.5 eV and 14 at 3.8 eV. It is already over 1 at 0.3 eV, the lowest energy that is looked at, so no onset is given. A clear window, in which it stays under 1 just above the plasmon, is looked for only where the plasmon lies under 5 eV.", "At 633 nm, depending on the polarisation, it reflects 52% across c and 43% along c, a contrast of 9 points.", "Between 0.5 and 5 eV, a small sphere of it in water absorbs with its most prominent peak at 3.35 eV, where its cross-section for each volume is 28 μm² per μm³ and ε is 0.88 + 11i for the polarisation that absorbs most. By 5 eV that cross-section has risen further, to 56. The sphere's plasmon needs ε₁ near −3.5 and a small ε₂.", "From 3.86 eV to 4.83 eV, ε₁ is negative for one polarisation and positive for another, and that is the widest of several such stretches. But to count as hyperbolic it has to be larger in size than ε₂ in both, and no such range is 0.05 eV wide. Within that stretch it comes nearest at 4.49 eV, where ε is −4.0 + 10i across c and 4.7 + 12i along c."]}, "run_times": {"this_property": ["r²SCAN single point with independent-particle optics (12 atoms, 270 k-points, 217 bands, k·p interpolation between the k-points): 92 s on 4 vCPUs (AMD EPYC)."]}}